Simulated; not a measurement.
{"formula": "VSi2", "space_group": "P6_422", "property": "dilute substitutional solute", "of": {"solute": "In"}, "method": {"name": "r²SCAN supercell, relaxed in a fixed cell and corrected for its strain", "program": "dft", "known_error": "In pure non-magnetic metals, plain r²SCAN missed 22 measured heats of solution by 0.13 eV on average and up to 0.5, 32 changes of volume by 0.6 Å³ and up to 3.8, with transition metals' the worst, and 18 bindings with a vacancy by 0.07 eV and up to 0.2, and all three heats at saturation were 0.3 to 0.7 eV too high; no compound was checked; no magnet was checked in this functional."}, "notes": ["One atom of In took the place of one of Si or V in a ferromagnetic supercell of 72 atoms that repeats every 10.1 Å, and the atoms were relaxed in the fixed cell. Each of two unlike sites was calculated.", "No site between the atoms was calculated. Each relaxation kept its starting symmetry, so a lower form with less would have been missed. Zero-point motion and the entropy of vibrations are left out."], "caution": "Some of these results are doubtful; see the notes after them.", "values": {"replaces": "Si", "heat_of_solution_from_its_element_eV": 2.14, "chemical_potential_of_the_replaced_atom_for_that_heat_from_its_element_eV": -0.29, "heat_of_solution_at_saturation_eV": 2.14, "change_of_volume_Å3_per_solute_atom": 10.5}, "structure": {"cell": {"a": 4.53, "c": 6.325}, "sites": [["V", "3c", 0.5, 0, 0], ["Si", "6i", 0.1626, 0.3252, 0]], "relaxed_in": "r²SCAN", "starting_structure": "a measured one from the Crystallography Open Database"}, "ground_state": {"method": "r²SCAN", "program": "dft", "energy_above_hull_meV_per_atom": 0, "magnetic_order": "ferromagnetic", "kind_of_order_is_decided_in_this_method": false}, "notes_on_the_results": {"notes": ["Its heat of solution on Si is 2.14 eV, counted from tetragonal In (space group I4/mmm). That is for the growth of the host that favours the solute most, with a chemical potential, counted from the element at 0 K, of −0.29 eV for Si, in equilibrium with solid V₆Si₅ from the Materials Project. It would be 3.78 eV on V, in the growth that favours each. So those differences aren't site preferences. In a growth in which the host is poorest in Si, the In prefers the site of Si to that of V by 2.23 eV. In a growth in which the host is poorest in V, the In prefers the site of Si to that of V by 1.35 eV. None of the compounds of In that were calculated would form first in that growth, so the heat at saturation is the same. The higher that is, the less dissolves.", "Relaxing moves the nearest atoms: 5 Si by 0.08 Å outwards on average; 5 V by 0.10 Å outwards on average. By the cell's stress and the host's bulk modulus, each atom of In would swell the crystal by 10.5 Å³, or 84% of a mean atom's volume. For the fixed cell's strain, 0.05 eV has been taken off its energy there. For so large a misfit, larger cells changed the heats by up to 0.2 eV in our tests. No moment was put on the solute.", "The remaining notes are on the crystal's structure and ground state.", "The magnetic order is undecided, since the lowest states are too close to rank with confidence. DFT often gives a metal weak moments that the real one lacks, so this one's may not be real."]}, "run_times": {"this_property": ["Choice of a supercell: 2 s on 16 vCPUs (AMD EPYC).", "r²SCAN single point, 8 runs: from 62 s (9 atoms, 1,536 k-points, spin-polarised) to 3.6 min (72 atoms, 192 k-points) on 16 vCPUs (AMD EPYC), summing to 17 min.", "r²SCAN relaxation in a fixed cell, 8 runs (72 atoms, 3×3×3 k-mesh, spin-polarised): from 2.9 min (6 steps) to 5.1 min (4 steps) on 16 vCPUs (AMD EPYC), summing to 31 min.", "Together these used 13 vCPU-hours.", "Its runs, timed or not, include those on the perfect crystal, but not any shared ones behind its elements' energies and its competing phases."]}}